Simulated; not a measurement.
{"formula": "Mg3CrAu12", "space_group": "P4/mmm", "property": "magnetic ground state among collinear orders", "method": {"name": "r²SCAN", "program": "dft", "known_error": "On metals of V to Ni other than oxides and halides in our tests, it told rightly whether a magnet has a net moment or is an antiferromagnet in 82 of 96, made strong magnets' net moments 14% too large on average, and gave moments to 13 of 22 that have no magnetic order. Its competing phases and elements may have used any of our builds. Put on one zero, their energies agreed within 0.13 meV per atom in nine of ten, but about one magnetic run in fifty ended in another state."}, "notes": ["The moments are spins alone, and a site's is that within a sphere whose radius is about 0.4 of its atom's shortest bond.", "A label such as Au2 counts that element's sites, in the structure's order.", "The values with spin–orbit coupling rest on a further run, with no atom moved and the spins started along c. All the others leave it out.", "The polarisation is averaged over about 0.1 eV.", "Moments that are too large can reverse the polarisation's sign, as they do in iron.", "r²SCAN puts the magnetic metals Cr, Fe and Co too low in energy beside many of their compounds, so one that has been made can seem unstable, most of all where that element is among its competing phases.", "In our tests r²SCAN made most magnetic metals' net moments too large, a few by over half. A weak moment can be several times too large, and even a large one may not be real."], "caution": "Some of these results are doubtful; see the notes after them.", "structure": {"cell": {"a": 4.096, "c": 16.447}, "sites": [["Mg", "1a", 0, 0, 0], ["Mg", "2g", 0, 0, 0.2514], ["Cr", "1b", 0, 0, 0.5], ["Au", "1c", 0.5, 0.5, 0], ["Au", "1d", 0.5, 0.5, 0.5], ["Au", "2h", 0.5, 0.5, 0.2505], ["Au", "4i", 0, 0.5, 0.1253], ["Au", "4i", 0, 0.5, 0.3756]], "relaxed_in": "r²SCAN", "starting_structure": "a calculated one from the Alexandria database"}, "values": {"magnetic_order": "ferromagnetic", "kind_of_order_is_decided_in_this_method": false, "net_moment_μB_per_formula_unit": 4.49, "magnetisation_T": 0.19, "site_moments_μB": {"Cr": 3.92, "Au2": 0.07, "Au5": 0.05}, "spin_polarisation_at_fermi_level_percent": 6, "with_spin_orbit": {"sizes_of_spin_moments_μB": {"Cr": 3.91}, "net_spin_moment_μB_per_formula_unit": 4.5}, "without_it_on_the_same_k_points": {"sizes_of_spin_moments_μB": {"Cr": 3.92}, "net_spin_moment_μB_per_formula_unit": 4.53}, "list_of_orders": [{"order": "parallel spins", "energy_meV_per_magnetic_atom": 0}, {"order": "spins opposed in none of the Cr–Cr pairs at 4.11 Å and all at 16.31 Å", "energy_meV_per_magnetic_atom": 0.1}, {"order": "spins opposed in all of the Cr–Cr pairs at 4.11 Å and all at 16.31 Å", "energy_meV_per_magnetic_atom": 15.5}, {"order": "spins opposed in 1/4 of the Cr–Cr pairs at 4.11 Å and none at 16.31 Å", "energy_meV_per_magnetic_atom": 20}]}, "ground_state": {"method": "r²SCAN", "program": "dft", "energy_above_hull_meV_per_atom": 27}, "notes_on_the_results": {"notes": ["By their coarse meshes of k-points, the list's energies can be several meV off.", "The magnetic order is undecided, since the lowest states are too close to rank with confidence. One of them has opposed spins and no net moment, and the values are for another.", "This is the lowest state found from seven collinear starts. The list's distances and energies, per Cr, are from rougher runs with fewer k-points, on the structure relaxed from parallel spins. With the two compared states relaxed and with the full k-points, the best other state lies 3.7 meV per Cr higher. The list leaves out further states, from +22 up."]}}